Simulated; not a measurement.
{"formula": "Eu", "space_group": "Cmme", "property": "the elastic constants, and the bulk, shear and Young's moduli, in a hybrid", "method": {"name": "small strains in a hybrid, starting from the crystal as relaxed in r²SCANh", "program": "dft", "run_in": "r²SCANh", "by_quantity": ["elastic constant C₁₁, elastic constant C₁₂, elastic constant C₁₃, elastic constant C₃₃, elastic constant C₄₄, elastic constant C₆₆: r²SCANh; in the listed cell's axes, as a mean over any domains of the calculated Cmme structure"], "in_general": "The crystal is strained slightly along each independent direction, in the hybrid that relaxed it and its own magnetic order. Each cell's atoms are relaxed on a coarse k-mesh, and r²SCAN's change of stress on a fine one corrects for that, except in a magnetic or correlated insulator, or where a strain nearly closes r²SCAN's gap. The moduli are Hill's means at 0 K. The DFT code relaxes the crystal and each strained cell's atoms, and gives the stresses. Our own scripts combine them and fit the constants."}, "caution": "Some of these results are doubtful; see the notes after them.", "structure": {"cell": {"a": 4.679, "b": 6.283, "c": 6.27}, "sites": [["Eu", "4g", 0, 0.25, 0.2342]], "relaxed_in": "r²SCANh", "starting_structure": "a measured one from the Crystallography Open Database"}, "values": {"bulk_modulus_in_GPa": 14, "shear_modulus_in_GPa": 11, "Young's_modulus_in_GPa": 26}, "notes_on_the_results": {"notes": ["The DFT code strained the relaxed crystal in r²SCANh. Its largest moment is 7.33 μB. Its stresses are corrected for a coarse k-mesh by runs of r²SCAN. r²SCAN has next to no gap there, so that correction is rough. With unscreened exchange a metal's shear constants may be further off.", "Elastic constants in GPa (atoms relaxed under strains of about 2%, x along a and y in the plane of a and b): C₁₁ = 20.6, C₁₂ = 9.9, C₁₃ = 9.8, C₂₂ = 31.2, C₂₃ = 1.9, C₃₃ = 32.1, C₄₄ = 6.3, C₅₅ = 16.9, C₆₆ = 18.4.", "A polycrystal, by Hill's mean: bulk modulus 14.1 GPa, shear modulus 11.1 GPa, Young's modulus 26.4 GPa, Poisson's ratio 0.19.", "With 243 k-points on the coarse mesh in place of 128, the bulk and shear moduli are 14.1 and 11.2 GPa, and single strains' stiffnesses move by up to 3%.", "Held at the hybrid's lattice and not its own, and with its atoms relaxed, r²SCAN gives a bulk modulus of 12.1 GPa and a shear modulus of 9.1 GPa."], "on_the_method": {"caveats": ["The DFT code strained the relaxed crystal in r²SCANh. Its largest moment is 7.33 μB. Its stresses are corrected for a coarse k-mesh by runs of r²SCAN.", "r²SCAN has next to no gap there, so that correction is rough. With unscreened exchange a metal's shear constants may be further off.", "With 243 k-points on the coarse mesh in place of 128, the bulk and shear moduli are 14.1 and 11.2 GPa, and single strains' stiffnesses move by up to 3%."]}}, "run_times": {"this_calculation": ["r²SCAN relaxation in a fixed cell for the elastic constants, 7 runs (4 atoms, 2,166 k-points, spin-polarised): from 96 s (1 step) to 6.1 min (3 steps) on 16 vCPUs, summing to 23 min.", "r²SCANh relaxation in a fixed cell for the elastic constants, 7 runs (4 atoms, 128 k-points, spin-polarised): from 7.2 min (4 steps) to 24 min (3 steps) on 16 vCPUs, summing to 1.9 h.", "r²SCAN single point for the elastic constants, 13 runs (4 atoms, spin-polarised): from 17 s (128 k-points) to 43 s (243 k-points) on 4 vCPUs, summing to 6.1 min.", "r²SCAN single point for the elastic constants, 7 runs (4 atoms, 2,166 k-points, spin-polarised): 29 s to 1.9 min each on 16 vCPUs, summing to 8.7 min.", "r²SCANh single point for the elastic constants, 2 runs (4 atoms, 243 k-points, spin-polarised): 3.0 to 4.8 min each on 32 vCPUs.", "r²SCANh single point for the elastic constants, 4 runs (4 atoms, 243 k-points, spin-polarised): 5.4 to 13 min each on 16 vCPUs (AMD EPYC), summing to 38 min.", "Together these used 53 vCPU-hours."]}}